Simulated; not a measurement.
{"formula": "Cs3Re2OF10", "space_group": "I4/mmm", "property": "relaxed structure and formation energy", "method": {"name": "r²SCAN", "program": "dft", "known_error": "On oxides and halides in our tests, it missed measured formation enthalpies by 0.07 eV per atom and volumes by 1% on average. Its competing phases and elements may have used any of our builds. Put on one zero, their energies agreed within 0.13 meV per atom in nine of ten, but about one magnetic run in fifty ended in another state."}, "notes": ["A learned potential took the relaxation's first steps, and DFT finished it. No distortion of lower symmetry was looked for, except any that an order of spins or orbitals brings, so the crystal may be unstable against one.", "The values with spin–orbit coupling rest on a further run, with no atom moved and the spins started along c. All the others leave it out.", "The hull is built from a list of measured and predicted phases of these elements, in the same method. Most of those were relaxed by a learned potential and then loosely by DFT, which in a few left the potential's cell as it was.", "In our tests the cohesive energies of 22 transition metals missed by 0.4 eV per atom on average, and a compound carries its elements' errors in proportion.", "A label such as Cs1 counts that element's sites, in the structure's order.", "The formation energy is relative to bcc Cs, hcp Re, O₂ molecules and F₂ molecules.", "Our list of phases has no other structure of this formula, so none was compared.", "Its gap is called direct or indirect in the zone of the magnetic cell, which is twice as large as the crystal's primitive cell and folds its bands.", "The magnetic orders were compared without spin–orbit coupling, which is strong on Re, and can change which is lowest.", "r²SCAN can choose the wrong magnetic order, or give one to a crystal that really has none."], "caution": "Some of these results are doubtful; see the notes after them.", "values": {"formation_energy_eV_per_atom": -2.693, "energy_above_hull_meV_per_atom": 3, "cohesive_energy_eV_per_atom": 4.49, "band_gap_eV": 0.59, "gap_is_direct": true, "least_direct_gap_eV": 0.59, "density_g_per_cm3": 4.89, "volume_Å3_per_atom": 20.73, "magnetic_order": "antiferromagnetic", "kind_of_order_is_decided_in_this_method": false, "net_moment_μB_per_formula_unit": 0.0, "formation_energy_with_spin_orbit_eV_per_atom": -2.689, "band_gap_with_spin_orbit_eV": 0.56, "dimensions_of_bonding": 3, "is_polar": false, "nearest_neighbours_Å": {"Re–O": 1.83, "Re–F": 1.95, "Cs–F": 3.16}, "neighbours": {"Cs1": "8 F at 3.17 Å [CsF₈ cube]", "Cs2": "12 F (4 at 3.16 and 8 at 3.17 Å) [distorted CsF₁₂ cuboctahedron]", "Re": "1 O at 1.83 Å and 5 F (4 at 1.95 and 1 at 1.97 Å) [ReOF₅ octahedron, angles 86 to 94°]", "O": "2 Re at 1.83 Å (180° apart)", "F1": "1 Re at 1.97 Å and 4 Cs at 3.16 Å", "F2": "1 Re at 1.95 Å and 3 Cs at 3.17 Å"}, "shortest_distances_of_other_pairs_Å": {"Re–Re": 3.67, "Cs–Re": 3.94}, "lowest_mixture_of_other_formulas": [{"formula": "Cs2ReF6", "space_group": "P-3m1", "share_of_atoms": 0.703, "formation_energy_eV_per_atom": -2.798, "structure_is_from": "the Materials Project"}, {"formula": "Cs2Re2OF10", "space_group": "P2_1/c", "share_of_atoms": 0.234, "formation_energy_eV_per_atom": -2.64, "structure_is_by_analogy": true}, {"formula": "ReO3", "space_group": "Pm-3m", "share_of_atoms": 0.062, "formation_energy_eV_per_atom": -1.765, "structure_is_from": "the Materials Project"}], "energy_above_that_mixture_meV_per_atom": 3}, "structure": {"cell": {"a": 6.274, "c": 16.851}, "sites": [["Cs", "2a", 0, 0, 0], ["Cs", "4d", 0, 0.5, 0.25], ["Re", "4e", 0, 0, 0.3912], ["O", "2b", 0, 0, 0.5], ["F", "4e", 0, 0, 0.2745], ["F", "16m", 0.2191, 0.2191, 0.3836]], "relaxed_in": "r²SCAN", "before_relaxation": {"source": "a guess, made by putting other elements into another crystal's structure, and relaxing or resizing it with learned potentials", "space_group": "I4/mmm", "cell": {"a": 6.257, "c": 16.828}, "sites": [["Cs", "2a", 0, 0, 0], ["Cs", "4d", 0, 0.5, 0.25], ["Re", "4e", 0, 0, 0.3928], ["O", "2b", 0, 0, 0.5], ["F", "4e", 0, 0, 0.2738], ["F", "16m", 0.2188, 0.2188, 0.3837]]}}, "notes_on_the_results": {"notes": ["Through its 1 O and 5 F, Re shares a corner with 1 Re (Re–O–Re 180°). That count leaves out Cs.", "The relaxed crystal is itself among the listed phases, one built by analogy with a form of Cs₃Re₂OCl₁₀.", "The magnetic order is undecided, since the lowest states are too close to rank with confidence.", "A distortion to a lower symmetry shifts atoms by up to 0.05 Å, which is averaged out in the structure that is given. Before that averaging, half of Re has 1 O at 1.80 Å and half has 1 O at 1.87 Å.", "Without a U, the gap in r²SCAN of a compound with moments on an open d shell can be several times too narrow."]}, "run_times": {"relaxation_and_ground_state": ["The learned potential PET-MAD, first guess at the structure, which DFT may not use (16 atoms): 9 s on 4 vCPUs (AMD EPYC).", "r²SCAN single point, 6 runs (16 atoms, spin-polarised): from 13 s (32 k-points, light settings) to 39 s (75 k-points, light settings) on 4 vCPUs, summing to 2.1 min.", "r²SCAN single point, 2 runs (spin-polarised): 24 s (16 atoms, 256 k-points) and 30 s (32 atoms, 32 k-points, light settings) on 16 vCPUs (Intel Xeon).", "r²SCAN relaxation, 2 runs (16 atoms, 147 k-points, spin-polarised): 44 s (6 steps) and 2.2 min (7 steps) on 16 vCPUs.", "r²SCAN single point, 13 runs: from 6 s (16 atoms, 75 k-points, light settings) to 52 s (32 atoms, 16 k-points, spin-polarised, light settings) on 4 vCPUs, summing to 4.5 min.", "r²SCAN single point, 12 runs (spin-polarised): from 7 s (16 atoms, 120 k-points) to 35 s (32 atoms, 72 k-points) on 16 vCPUs, summing to 4.0 min.", "r²SCAN relaxation, 7 runs (spin-polarised): from 10 s (16 atoms, 64 k-points, 6 steps) to 49 s (16 atoms, 75 k-points, 8 steps) on 16 vCPUs, summing to 3.1 min.", "r²SCAN single point with band energies, 3 runs (32 atoms, spin-polarised): from 22 s (16 k-points, bands at 12 k-points) to 75 s (72 k-points, bands at 64 k-points) on 16 vCPUs, summing to 2.1 min.", "r²SCAN+SOC single point with band energies (32 atoms, 16 k-points, bands at 12 k-points): 80 s on 16 vCPUs (Intel Xeon).", "Together these used 4.3 vCPU-hours."]}}